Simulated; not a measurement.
{"formula": "CrFeCoNi", "space_group": "Pm", "property": "orbital make-up of the electronic states", "method": {"name": "r²SCAN, with Löwdin's projections of the states", "program": "our DFT code", "known_error": "In our tests on 61 crystals, our DFT code and VASP agreed within 0.05 eV on a centre and 1 point on a share nine times in ten, but another choice of orbitals often changes a share by 10 to 60% of itself, and typically moves a centre by 0.1 eV, or by 0.3 for an early metal's d and 0.7 for a metal's p."}, "notes": ["Our DFT code projects the states on free atoms' orbitals, made orthogonal by Löwdin's method, and our own script averages over energy, so counts and shares are approximate.", "A shell's centre is the mean energy of the middle 80% of its filled states, over all its element's atoms, and its marks are the means around their 10% and 90% points. Its count includes its share of the bonds, so a formally empty shell has one too.", "Energies are from the Fermi level, and states are counted down to −12 eV, or −17 for Cr 3d. A shell may have gaps between its marks, so its centre is a mean and needn't be a level. Weight in a distant band can pull a mark far out, and the centre too.", "Densities of states are of both spins, and are converged to about 5%, except beside narrow peaks and in dips. Those at the Fermi level are averaged over about 0.1 eV, so beside a steep edge they take in its tail.", "The rest of the states lies in shells that aren't named, such as most elements' outer s, or in no orbital, as between the atoms. Most metals' empty p shells aren't projected on, so their neighbours' counts and shares take in part of that weight.", "The remaining notes are on the crystal's structure and ground state.", "r²SCAN puts the magnetic metals Cr, Fe and Co too low in energy beside many of their compounds, so one that has been made can seem unstable, most of all where that element is among its competing phases.", "r²SCAN can give a metal moments that are too large, or that the real one lacks, and can choose the wrong order."], "values": {"filled_shells": {"Cr 3d": {"electrons_per_atom": 5.0, "centre_eV": -2.63, "lower_mark_eV": -4.7, "upper_mark_eV": -0.6}, "Fe 3d": {"electrons_per_atom": 6.7, "centre_eV": -3.07, "lower_mark_eV": -4.8, "upper_mark_eV": -0.9}, "Co 3d": {"electrons_per_atom": 7.8, "centre_eV": -2.57, "lower_mark_eV": -4.5, "upper_mark_eV": -0.8}, "Ni 3d": {"electrons_per_atom": 8.8, "centre_eV": -2.31, "lower_mark_eV": -4.1, "upper_mark_eV": -0.9}}, "states_at_the_fermi_level_per_eV_per_atom": 0.72, "mean_states_per_eV_per_atom_in_ranges_from_the_fermi_level": {"−1.5 to 0 eV": 1.26, "−0.3 to 0 eV": 0.9, "0 to 0.3 eV": 0.67, "0 to 1.5 eV": 0.99}, "shares_at_the_fermi_level_percent": {"Fe 3d": 23, "Co 3d": 23, "Cr 3d": 21, "Ni 3d": 18, "the rest": 15}, "states_at_the_fermi_level_per_eV_per_atom_of_its_element": {"Cr 3d": 0.61, "Fe 3d": 0.66, "Co 3d": 0.66, "Ni 3d": 0.52}}, "structure": {"cell": {"a": 4.443, "b": 4.093, "c": 5.042, "beta": 89.91}, "sites": [["Cr", "1a", 0, 0, 0], ["Cr", "1b", 0.3129, 0.5, 0.5197], ["Fe", "1a", 0.4843, 0, 0.2682], ["Fe", "1b", 0.8267, 0.5, 0.2625], ["Co", "1a", 0.495, 0, 0.7639], ["Co", "1a", 0.9684, 0, 0.5139], ["Ni", "1b", 0.3308, 0.5, 0.0113], ["Ni", "1b", 0.8129, 0.5, 0.7633]], "relaxed_in": "r²SCAN", "starting_structure": "a calculated one from the Alexandria database"}, "ground_state": {"method": "r²SCAN", "program": "our DFT code", "energy_above_hull_meV_per_atom": 219, "magnetic_order": "ferrimagnetic"}, "notes_on_the_results": {"notes": ["Within 1.5 eV of the Fermi level the density of states, per eV and atom and averaged over about 0.1 eV, is highest (1.84) at −1.45 eV. Within 1.5 eV of the Fermi level it is lowest (0.62) at +0.10 eV."]}, "run_times": {"this_property": ["Our DFT code, r²SCAN single point with density of states (8 atoms, 504 k-points, 3,120-point k-mesh for the density of states, spin-polarised): 6.4 min on 16 vCPUs (Intel Xeon)."]}}